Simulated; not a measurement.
{"formula": "Ba2Ag5Ga4", "space_group": "Fmmm", "property": "Bader charges", "method": {"name": "r²SCAN, with Bader's analysis of the density", "program": "our DFT code", "known_error": "In our tests on over 100 crystals, our DFT code's and VASP's mean charges of an element differed by 0.01 e in the median, and by about 0.3 e at most, in perchlorates, where our DFT code's match a calculation with all the electrons."}, "notes": ["Sites are numbered by element in the order of the structure's list, and are given only where an element's atoms differ by 0.05 e or more.", "A Bader charge is not an oxidation state: in a salt it's usually smaller, and in an alloy it also counts how the atoms share the space.", "Our own script averages the atoms' charges, and gives any maximum of the density on a bond between two like atoms of a non-metal or metalloid to those atoms.", "Electrons between the atoms, as in an electride, count as an atom's unless the density has a maximum there."], "values": {"mean_charges_e": {"Ba": 1.27, "Ag": -0.46, "Ga": -0.06}, "charges_of_unlike_sites_e": {"Ag1": -0.45, "Ag2": -0.42, "Ag3": -0.51}, "mean_basin_volumes_Å3": {"Ba": 27.9, "Ag": 23.5, "Ga": 20.5}}, "structure": {"cell": {"a": 6.032, "b": 10.492, "c": 16.14}, "sites": [["Ba", "8i", 0, 0, 0.3579], ["Ag", "4a", 0, 0, 0], ["Ag", "8e", 0.25, 0.25, 0], ["Ag", "8f", 0.25, 0.25, 0.25], ["Ga", "16m", 0, 0.1567, 0.1271]], "relaxed_in": "r²SCAN", "starting_structure": "a calculated one from the Alexandria database"}, "ground_state": {"method": "r²SCAN", "program": "our DFT code", "energy_above_hull_meV_per_atom": 72, "magnetic_order": "none"}, "run_times": {"this_property": ["Our DFT code, r²SCAN single point with Bader charges (11 atoms, 324 k-points): 54 s on 4 vCPUs (Intel Xeon)."]}}